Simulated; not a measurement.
{"formula": "Ca3MgO4", "space_group": "Cmmm", "property": "point defect", "of": {"defect": "La on Ca's site", "site": ["Ca", "2a", 0, 0, 0]}, "method": {"name": "HSE06 supercell at one k-point, with the atoms held where r²SCAN left them after a search in PBEsol, and corrected for its size", "program": "VASP 6.6.1, with our DFT code for the band gap and the permittivities, and pydefect 0.10.1 for the correction"}, "notes": ["The remaining notes are on the crystal's structure and ground state.", "The gap in r²SCAN is typically 20 to 30% too narrow, by our tests."], "caution": "Some of these results are doubtful; see the notes after them.", "structure": {"cell": {"a": 6.602, "b": 9.329, "c": 3.302}, "sites": [["Ca", "2a", 0, 0, 0], ["Ca", "4f", 0.25, 0.25, 0.5], ["Mg", "2b", 0.5, 0, 0], ["O", "4h", 0.2641, 0, 0.5], ["O", "4i", 0, 0.2577, 0]], "relaxed_in": "r²SCAN", "starting_structure": "a calculated one from the Alexandria database"}, "values": {"host_band_gap_eV": 5.61, "stable_charges": null, "transition_levels": [{"charges": "+1/0", "above_valence_band_eV": null, "below_conduction_band_eV": null}, {"charges": "0/-1", "above_valence_band_eV": null, "below_conduction_band_eV": null}, {"charges": "-1/-2", "above_valence_band_eV": null, "below_conduction_band_eV": null}]}, "ground_state": {"method": "r²SCAN", "program": "our DFT code", "energy_above_hull_meV_per_atom": 85, "magnetic_order": "none"}, "notes_on_the_results": {"notes": ["Charges from +1 to −3 were calculated, in a supercell of 72 atoms whose images lie 9.9 Å apart. There, at one mean-value k-point, away from Γ, VASP relaxed 19 defect structures with PBEsol, and then, with r²SCAN, the best at each charge that the defect held. A relaxation stops, often at its first step in the second functional, once it is predicted to gain under 4 meV more in the first or 8 meV in the second, and that gain is counted. One that runs out of steps may have up to 50 meV left. The size correction (after Kumagai and Oba) uses a static permittivity of 16.3 to 19.0 by axis. Of two sites it is on the one that is lowest at a charge of +1, by 0.03 eV in PBEsol. Its other charges were started only there, and on another site its levels may differ.", "VASP then ran HSE06 on six of the defect's structures and on the perfect cell, with the atoms held. Those are the states that were stable in r²SCAN or might become so, with any other spin that lay lowest in PBEsol but that neither of the two could hold, and the hybrid hasn't tested any other charge. The valence-band top is the perfect cell's highest level, moved by r²SCAN's step from its k-point to the true top, and the gap of 5.6 eV is HSE06's by our DFT code.", "The study in r²SCAN has these doubts. At a charge of 0 the electron settles on La, whose empty 4f levels r²SCAN puts too low, so that charge's energy and levels aren't settled. At a charge of −1 the electron settles on La, whose empty 4f levels r²SCAN puts too low, so that charge's energy and levels aren't settled. At a charge of −2 the electron settles on La, whose empty 4f levels r²SCAN puts too low, so that charge's energy and levels aren't settled. Whether a charge more negative than 0 is stable isn't known, since that turns on an energy that this method can't give. The hybrid ran only on its structures, so a level beside a charge of 0, −1 and −2 isn't settled here either.", "As the Fermi level rises through the gap, the defect's charge seems to go from +1 to 0, then −1, then −2. (+1/0) isn't settled: at a charge of 0, the study in r²SCAN, with self-interaction taken out, traps its electron, and the hybrid binds it less than that study does, and by under 0.6 eV if at all, on a structure from that study. Whatever that state's energy, the charges +1 and −1 cross 5.08 eV above the valence-band top and 0.53 eV below the conduction-band bottom, so the donor level is at least that deep. (0/−1) isn't settled: at a charge of 0, the study in r²SCAN, with self-interaction taken out, traps its electron, and the hybrid binds it less than that study does, and by under 0.6 eV if at all, on a structure from that study. The charge of −1 may not be stable at all, since the state at a charge of 0 may lie lower. (−1/−2) isn't settled, and came out 5.52 eV above the valence-band top and 0.09 eV below the conduction-band bottom.", "Counting from the valence-band top, the study from r²SCAN's energies, in the same gap, has (+1/0) at 4.77 eV; (0/−1) unsettled at 5.21 eV; (−1/−2) at 5.46 eV. That study's energy at a charge of 0 isn't plain r²SCAN's, whose self-interaction tends to spread a carrier. The trapped electron's energy is taken from its orbital, as calculated in the same structure without that carrier. Not all of that study's levels are settled.", "At a charge of +1, it has 6 O at 2.42 Å, where Ca had 6 O at 2.40 Å. At a charge of −1, with two unpaired electrons and 58% of the atoms' spin on one La, it has 6 O at 2.55 to 2.58 Å, where Ca had 6 O at 2.40 Å. At a charge of −2, with three unpaired electrons and 60% of the atoms' spin on one La, it has 6 O at 2.63 to 2.65 Å, where Ca had 6 O at 2.40 Å.", "With self-interaction taken out, the study in r²SCAN traps an electron 0.84 eV from the conduction-band bottom, at a charge of 0. Methods can differ by half an eV or more on such a carrier, even on one structure.", "Where La has a partly filled d or f shell, its levels are less sure, since its structures and spins come from semilocal functionals, and a hybrid too can misplace such a shell. That near the conduction-band bottom, and at so high a charge, (−1/−2) may not lie in the gap at all, given the error of the correction for the cell's size.", "These further numbers aren't settled. A state at a charge of 0 isn't counted, since a carrier is bound less than in r²SCAN with its self-interaction taken out. If it is counted, then by HSE06's own states, at +1, 0, −1, −2 and −3, (+1/0) lies 0.53 eV below the conduction-band bottom, and (0/−1) lies 0.52 eV below the conduction-band bottom.", "Each charge's spin was chosen at a k-point that splits degenerate levels, and in PBEsol unless another came close there, so a higher one may be the true one. This La has its usual valence at a charge of +1, so at −2 the last electrons may be trapped on the host's atoms beside it. Only the nearest neighbours are listed, so longer bonds may be left out.", "In r²SCAN another spin lay about as low at a charge of −2. The hybrid may not have been run with that spin, so such a charge may be more stable than it seems here.", "HSE06 often makes so wide a gap too narrow, by a few tenths of an eV or, in the widest, by over 2 eV, so levels may lie further from one edge or both than is given, and one just inside the true gap may be missed."], "on_the_method": {"known_error": "Twenty donors' levels were 0.13 eV from measured ones on average, but the eight deeper than 0.1 eV were 0.3 off and the worst 1.2."}}, "run_times": {"this_property": ["Our DFT code, r²SCAN single point (8 atoms, 96 k-points): 4 s on 4 vCPUs (AMD EPYC).", "Our DFT code, HSE06 single point with band energies (8 atoms, 54 k-points, bands at 1 k-point): 13 s on 16 vCPUs (AMD EPYC).", "Our DFT code, r²SCAN single point with band energies (8 atoms, 225 k-points, bands at 4 k-points): 6 s on 4 vCPUs (AMD EPYC).", "Our DFT code, r²SCAN DFPT Γ-point phonons, permittivity and Born charges with their ground state (8 atoms, 96 k-points, further k-points of its own for the field's response): 14 s on 16 vCPUs (AMD EPYC).", "pydefect, finite-size charge corrections, 31 runs: 2 to 4 s each on 4 vCPUs, summing to 80 s.", "Its runs, timed or not, include those on the perfect crystal, and the semilocal search for the defect's structures."]}}